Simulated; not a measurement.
{"formula": "BaMn2PN", "space_group": "Cmcm", "property": "relaxed structure and formation energy", "method": {"name": "r²SCAN", "program": "dft", "known_error": "On compounds other than oxides and halides in our tests, it missed measured formation enthalpies by 0.06 eV per atom and volumes by 1.6% on average. Its competing phases and elements may have used any of our builds. Put on one zero, their energies agreed within 0.13 meV per atom in nine of ten, but about one magnetic run in fifty ended in another state."}, "notes": ["A learned potential took the relaxation's first steps, and DFT finished it. No distortion of lower symmetry was looked for, except any that an order of spins or orbitals brings, so the crystal may be unstable against one.", "The hull is built from a list of measured and predicted phases of these elements, in the same method. Most of those were relaxed by a learned potential and then loosely by DFT, which in a few left the potential's cell as it was.", "In our tests the cohesive energies of 22 transition metals missed by 0.4 eV per atom on average, and a compound carries its elements' errors in proportion.", "Our list of phases has no other structure of this formula, so none was compared.", "r²SCAN can choose the wrong magnetic order, or give one to a crystal that really has none."], "caution": "Some of these results are doubtful; see the notes after them.", "values": {"formation_energy_eV_per_atom": -0.842, "energy_above_hull_meV_per_atom": 24, "cohesive_energy_eV_per_atom": 4.18, "band_gap_eV": 0.35, "gap_is_direct": true, "least_direct_gap_eV": 0.35, "density_g_per_cm3": 5.18, "volume_Å3_per_atom": 18.74, "magnetic_order": "antiferromagnetic", "kind_of_order_is_decided_in_this_method": true, "net_moment_μB_per_formula_unit": 0.0, "dimensions_of_bonding": 3, "is_polar": false, "nearest_neighbours_Å": {"Mn–N": 2.02, "Mn–P": 2.46, "Ba–P": 3.18}, "neighbours": {"Ba": "4 P (2 at 3.18 and 2 at 3.25 Å) and 4 N (2 at 3.59 and 2 at 3.61 Å) [1 more N at 3.98 Å]", "Mn": "2 N at 2.02 Å (102° apart), 2 P at 2.46 Å and 4 Mn (1 at 2.55, 2 at 2.71 and 1 at 2.94 Å) [MnN₂P₂ tetrahedron, angles 102 to 121°]", "P": "4 Mn at 2.46 Å and 4 Ba (2 at 3.18 and 2 at 3.25 Å)", "N": "4 Mn at 2.02 Å and 4 Ba (2 at 3.59 and 2 at 3.61 Å)"}, "shortest_distances_of_other_pairs_Å": {"Ba–Mn": 3.69, "Ba–Ba": 3.86}, "lowest_mixture_of_other_formulas": [{"formula": "Mn3N2", "space_group": "I4/mmm", "share_of_atoms": 0.5, "formation_energy_eV_per_atom": -0.585, "structure_is_from": "the Materials Project"}, {"formula": "Ba3P2", "space_group": "I-42d", "share_of_atoms": 0.25, "formation_energy_eV_per_atom": -1.243, "structure_is_from": "the Materials Project"}, {"formula": "BaMn2P2", "space_group": "I4/mmm", "share_of_atoms": 0.25, "formation_energy_eV_per_atom": -1.051, "structure_is_from": "the Materials Project"}], "energy_above_that_mixture_meV_per_atom": 24}, "structure": {"cell": {"a": 5.493, "b": 12.582, "c": 5.423}, "sites": [["Ba", "4c", 0, 0.2471, 0.25], ["Mn", "8e", 0.2676, 0, 0], ["P", "4c", 0, 0.8856, 0.25], ["N", "4c", 0, 0.5633, 0.25]], "relaxed_in": "r²SCAN", "before_relaxation": {"source": "a calculated one from the Alexandria database", "space_group": "Cmcm", "cell": {"a": 5.271, "b": 12.212, "c": 5.21}, "sites": [["Ba", "4c", 0, 0.2471, 0.25], ["Mn", "8e", 0.2677, 0, 0], ["P", "4c", 0, 0.9001, 0.25], ["N", "4c", 0, 0.5562, 0.25]]}}, "notes_on_the_results": {"notes": ["In a separate calculation of its elastic constants at 0 K, a strain lowered the structure's energy, so it came out mechanically unstable. These values are for it undistorted.", "Through its 4 P and 4 N, Ba shares faces with 4 Ba, edges with 4 Ba and 8 Mn, and corners with 16 Mn. Through its 2 P and 2 N, Mn shares edges with 4 Ba and 4 Mn, and corners with 8 Ba and 4 Mn (Mn–N/P–Mn 109 to 134°).", "The formation energy is relative to bcc Ba, antiferromagnetic δ-Mn (lower in r²SCAN than its usual form), black P (measured enthalpies usually start from red P or else from white P, which lies higher) and N₂ molecules.", "The band gap is direct, at a point near k = (0, 0.78, 0). Here k is in the reciprocal axes of the conventional cell.", "Without a U, the gap in r²SCAN of a compound with moments on an open d shell can be several times too narrow."]}, "run_times": {"relaxation_and_ground_state": ["The learned potential PET-OMat, first guess at the structure, which DFT may not use (10 atoms): 10 s on 4 vCPUs (AMD EPYC).", "r²SCAN single point, 15 runs (10 atoms): from 11 s (256 k-points, light settings) to 64 s (256 k-points, spin-polarised, light settings) on 4 vCPUs, summing to 6.6 min.", "r²SCAN single point, 25 runs (spin-polarised): from 6 s to 28 s (both of those: 10 atoms, 256 k-points, light settings) on 16 vCPUs (AMD EPYC), summing to 6.0 min.", "r²SCAN relaxation, 16 runs (spin-polarised): from 8 s (10 atoms, 120 k-points, 2 steps) to 28 s (20 atoms, 72 k-points, 8 steps) on 16 vCPUs (AMD EPYC), summing to 4.8 min.", "r²SCAN single point with band energies, 2 runs (10 atoms, 200 k-points, spin-polarised): 14 s (bands at 20 k-points) and 26 s (bands at 133 k-points) on 16 vCPUs (AMD EPYC).", "Together these used 3.5 vCPU-hours."]}}